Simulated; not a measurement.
{"formula": "SbAs2P", "space_group": "P4mm", "property": "plasma frequency and Fermi velocity", "method": {"name": "r²SCAN", "program": "The DFT code and BoltzTraP2 26.3.1", "known_error": "In our tests on 28 metals, its plasma frequencies missed the measured ones by 13% in the median and were mostly too high, most of all in the magnets Fe and FeSn, at 1.7 and 2.6 times the measured."}, "notes": ["BoltzTraP2 interpolated the bands from 9826 irreducible k-points. The sums over the Fermi surface are at 300 K, without spin–orbit coupling. The plasma frequency is Drude's, unscreened. All electrons are taken to have one mean free path λ, which isn't calculated. Correlations that make electrons heavier are left out."], "caution": "Some of these results are doubtful; see the notes after them.", "structure": {"cell": {"a": 3.928, "c": 5.739}, "sites": [["Sb", "1a", 0, 0, 0], ["As", "1a", 0, 0, 0.4613], ["As", "1b", 0.5, 0.5, 0.5196], ["P", "1b", 0.5, 0.5, 0.9273]], "relaxed_in": "r²SCAN", "starting_structure": "a calculated one from the Alexandria database"}, "values": {"plasma_frequency_eV": 2.78, "rms_fermi_velocity_1e5_m_per_s": 7.68, "resistivity_times_mean_free_path_1e-16_ohm_m2": 54.4, "lowest_plasma_frequency_eV": 0.97, "highest_plasma_frequency_eV": 3.33, "resistivity_times_mean_free_path_along_best_axis_1e-16_ohm_m2": 38.9, "resistivity_times_mean_free_path_along_worst_axis_1e-16_ohm_m2": 267}, "ground_state": {"method": "r²SCAN", "program": "dft", "energy_above_hull_meV_per_atom": 119, "magnetic_order": "none"}, "notes_on_the_results": {"notes": ["The plasma frequency is 3.33 eV in the ab plane and 0.97 along c, with a root mean square of 2.78. On their own k-mesh, these sums have 0.11 states per eV and atom at the Fermi level.", "The resistivity times λ is 38.9 × 10⁻¹⁶ Ω m² in the ab plane and 267 along c, with a harmonic mean of 54.4.", "These figures aren't quite converged: between the two densest k-meshes that were used, the lowest, the middle and the highest plasma frequency differ by 0.01, 0.16 and 0.16 eV, and their root mean square by 5%."]}, "run_times": {"this_property": ["r²SCAN single point with band energies, 8 runs (4 atoms, 490 k-points): from 9 s (bands at 90 k-points) to 32 s (bands at 540 k-points) on 4 vCPUs (Intel Xeon), summing to 2.1 min.", "r²SCAN single point with band energies, 6 runs (4 atoms, 490 k-points): from 12 s (bands at 1,430 k-points) to 40 s (bands at 3,276 k-points) on 16 vCPUs (Intel Xeon), summing to 2.2 min.", "BoltzTraP2, band interpolation and Boltzmann transport, 4 runs (4 atoms): from 6 s (4 bands, 90 irreducible k-points) to 19 s (5 bands, 1,430 irreducible k-points) on 4 vCPUs (AMD EPYC), summing to 46 s.", "BoltzTraP2, band interpolation and Boltzmann transport, 2 runs (4 atoms, 5 bands): 57 s (3,672 irreducible k-points) and 6.5 min (9,826 irreducible k-points) on 32 vCPUs (AMD EPYC).", "Together these used 4.7 vCPU-hours."]}}